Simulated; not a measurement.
{"formula": "Sr2Pd3P3", "space_group": "Immm", "property": "Seebeck coefficient against doping and temperature", "of": {"carriers": "electrons"}, "method": {"name": "Boltzmann equation at a constant relaxation time, on HSE06's bands with spin–orbit coupling, as our own script fitted them to its levels and r²SCAN's", "program": "The DFT code and BoltzTraP2 26.3.1", "known_error": "In our tests on five undoped semimetals at 300 K, it had the wrong sign in two, and missed the measured coefficients by 8 to 79 μV/K, while it gave another, Fe₂VAl, a false gap of about 1 eV. In later tests with the DFT code on ScAs and WSi₂, whose bands overlap by over 1 eV, it had the right signs, and missed their small coefficients by up to 7 μV/K. Our only test on a doped crystal whose bands overlap by over 0.1 eV in r²SCAN was Cu₃SbSe₄, which is really a semiconductor, and there it missed measured coefficients by up to 370 μV/K."}, "notes": ["Each mass is that of one parabolic band with as many electrons and the same conductivity or Seebeck coefficient. Those are of the electrons alone, and count the undoped crystal's own among them. The Seebeck mass is null where no such band was found.", "The values without an axis are for grains of all orientations side by side.", "While one sign of carrier conducts, the coefficient depends on how the relaxation time changes with energy, and not on its length. The second set of values has scattering in proportion to the density of states, which in doped crystals missed measurements by more, nearly always falling short, and sometimes had the wrong sign. Among undoped semimetals it had the measured sign in CoSi, NbP, NbAs, TaAs and ScAs, but on r²SCAN's bands not in Fe₂VAl.", "Doping only moves the Fermi level in the static crystal's bands, which is crude at 10²¹ per cm³. Phonon drag and polarons are left out, and whether the crystal can be so doped or so heated isn't calculated.", "The remaining notes are on the crystal's structure and ground state.", "A measured crystal that otherwise matches it is reported with a distortion to a lower symmetry, which the calculated one lacks."], "caution": "Some of these results are doubtful; see the notes after them.", "structure": {"cell": {"a": 4.201, "b": 4.242, "c": 34.35}, "sites": [["Sr", "4i", 0, 0, 0.1775], ["Sr", "4j", 0.5, 0, 0.0727], ["Pd", "2a", 0, 0, 0], ["Pd", "2c", 0.5, 0.5, 0], ["Pd", "4j", 0.5, 0, 0.2508], ["Pd", "4j", 0.5, 0, 0.3899], ["P", "4i", 0, 0, 0.2887], ["P", "4i", 0, 0, 0.3544], ["P", "4j", 0.5, 0, 0.46]], "relaxed_in": "r²SCAN", "starting_structure": "a calculated one from the Materials Project"}, "values": {"net_doping_per_cm3": [1e+18, 1e+19, 1e+20, 1e+21], "seebeck_coefficient_microvolt_per_K": {"300 K": [0, 0, 0, 0], "600 K": [-2, -2, -1, 0], "900 K": [-2, -2, -2, -1]}, "seebeck_coefficient_with_scattering_by_density_of_states_microvolt_per_K": {"300 K": [-16, -16, -13, -3], "600 K": [-28, -28, -25, -8], "900 K": [-33, -33, -31, -14]}, "seebeck_coefficient_by_axis_microvolt_per_K": {"a": {"300 K": [-3, -3, -2, 2], "600 K": [-5, -5, -4, 0], "900 K": [-6, -6, -6, -2]}, "b": {"300 K": [2, 2, 2, 1], "600 K": [1, 1, 1, 1], "900 K": [-1, -1, -1, 1]}, "c": {"300 K": [2, 2, 2, -11], "600 K": [4, 3, 2, -9], "900 K": [11, 11, 9, -3]}}, "conductivity_over_relaxation_time_1e18_per_ohm_m_s": {"300 K": [240, 240, 240, 230], "600 K": [230, 230, 230, 230], "900 K": [230, 230, 230, 230]}, "conductivity_over_relaxation_time_by_axis_1e18_per_ohm_m_s": {"a": {"300 K": [340, 340, 340, 340], "600 K": [340, 340, 340, 340], "900 K": [330, 330, 330, 340]}, "b": {"300 K": [310, 310, 310, 300], "600 K": [310, 310, 310, 300], "900 K": [300, 300, 300, 300]}, "c": {"300 K": [58, 58, 57, 61], "600 K": [59, 59, 59, 62], "900 K": [63, 63, 62, 63]}}, "undoped_seebeck_coefficient_microvolt_per_K": {"300 K": 0, "600 K": -2, "900 K": -2}, "undoped_seebeck_coefficient_with_scattering_by_density_of_states_microvolt_per_K": {"300 K": -16, "600 K": -28, "900 K": -33}, "undoped_seebeck_coefficient_by_axis_microvolt_per_K": {"a": {"300 K": -3, "600 K": -5, "900 K": -6}, "b": {"300 K": 2, "600 K": 1, "900 K": -1}, "c": {"300 K": 2, "600 K": 4, "900 K": 11}}, "undoped_conductivity_over_relaxation_time_1e18_per_ohm_m_s": {"300 K": 240, "600 K": 230, "900 K": 230}, "undoped_conductivity_over_relaxation_time_by_axis_1e18_per_ohm_m_s": {"a": {"300 K": 340, "600 K": 340, "900 K": 330}, "b": {"300 K": 310, "600 K": 310, "900 K": 300}, "c": {"300 K": 58, "600 K": 59, "900 K": 63}}, "undoped_carriers_of_each_sign_per_cm3": {"300 K": 3.7e+21, "600 K": 3.7e+21, "900 K": 3.8e+21}, "fermi_level_above_the_conduction_band_bottom_eV": {"300 K": [0.83, 0.83, 0.84, 0.95], "600 K": [0.84, 0.84, 0.85, 0.95], "900 K": [0.86, 0.86, 0.87, 0.96]}, "conductivity_mass_in_electron_masses": {"300 K": [0.89, 0.89, 0.9, 0.95], "600 K": [0.9, 0.9, 0.91, 0.95], "900 K": [0.92, 0.92, 0.92, 0.96]}, "seebeck_mass_in_electron_masses": {"300 K": [null, null, null, null], "600 K": [0.3, 0.3, 0.29, 0.24], "900 K": [0.34, 0.34, 0.34, 0.29]}, "highest_power_factor_over_relaxation_time_1e10_W_per_m_K2_s": {"300 K": 0.0037, "600 K": 0.07, "900 K": 0.13}, "doping_at_that_power_factor_per_cm3": {"300 K": 1e+17, "600 K": 1e+17, "900 K": 1e+17}, "seebeck_coefficient_at_that_power_factor_microvolt_per_K": {"300 K": 0, "600 K": -2, "900 K": -2}, "overlap_of_these_bands_eV": 2.1}, "ground_state": {"method": "r²SCAN", "program": "dft", "energy_above_hull_meV_per_atom": 0, "magnetic_order": "none"}, "notes_on_the_results": {"notes": ["The bands are r²SCAN's, corrected by a fit to HSE06's own levels at 51 k-points. Near the edges the fit misses a point that is left out of it by about 19 meV, on average.", "The bands have an overlap of 2.10 eV, against an overlap of 1.66 eV in r²SCAN with spin–orbit coupling. A narrow gap or an overlap can change much with the method, and these results with it.", "Within 0.3 eV of their bottom, the conduction bands have minima at a point near k = (0.42, 0.5, 0.49) (2 valleys). Here k is in the reciprocal axes of the conventional cell. Near the conduction band's bottom the fit misses one of HSE06's own levels by 50 meV, so a valley there may be only the fit's, and the electrons' masses and coefficients may be well off. Valleys with a barrier of under 15 meV between them count as one.", "BoltzTraP2 interpolated the bands from 706 k-points that symmetry leaves distinct, and misses further points in and around the overlap by about 9 meV.", "If the real crystal has a gap, even HSE06 may leave it too narrow or closed, since the structure was relaxed without one, which can move the bonds that set it.", "The undoped crystal's own electrons and holes change the coefficient by 10 μV/K or more up to 10²¹ per cm³ at 300 K, up to 10²¹ at 600 K and up to 10²¹ at 900 K, and the second set's often at heavier doping and lower temperature too. Those values hang on the overlap, and on giving electrons and holes the same relaxation time.", "The undoped values hang on the overlap, and the coefficient above all on the assumption that electrons and holes have the same relaxation time.", "The highest power factor is sought among the dopings of 10¹⁷ to 10²¹ per cm³ that give the coefficient the carriers' own sign, and leave the Fermi level within 0.5 eV of the overlap. At 300, 600 and 900 K it is still rising at one of those limits. At 300, 600 and 900 K its coefficient is under 100 μV/K in size, so the carriers' own conduction of heat would leave a poor thermoelectric."]}, "run_times": {"this_property": ["r²SCAN+SOC single point with band energies, 15 runs (16 atoms, 192 k-points): from 41 s (bands at 9 k-points) to 82 s (bands at 83 k-points) on 16 vCPUs (AMD EPYC), summing to 17 min.", "Gaussian-process model of a hybrid's correction to the bands, 4 runs: 1 to 2 s each on 4 vCPUs (AMD EPYC), summing to 7 s.", "HSE06+SOC single point with band energies, 7 runs (16 atoms, 25 k-points, bands at 6 k-points, light settings): 4.8 to 8.5 min each on 32 vCPUs (AMD EPYC), summing to 48 min.", "BoltzTraP2, band interpolation and Boltzmann transport (16 atoms, 20 bands, 706 irreducible k-points): 24 s on 4 vCPUs (AMD EPYC).", "BoltzTraP2, band interpolation and search for valleys (16 atoms, 20 bands, 706 irreducible k-points): 16 s on 4 vCPUs (AMD EPYC).", "Together these used 30 vCPU-hours."]}}